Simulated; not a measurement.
{"formula": "Y8CTe3S3", "space_group": "R-3m", "property": "plasma frequency and Fermi velocity", "method": {"name": "r²SCAN+rVV10", "program": "The DFT code and BoltzTraP2 26.3.1", "known_error": "In our tests on 28 metals, its plasma frequencies missed the measured ones by 13% in the median and were mostly too high, most of all in the magnets Fe and FeSn, at 1.7 and 2.6 times the measured."}, "notes": ["BoltzTraP2 interpolated the bands from 3281 irreducible k-points. The sums over the Fermi surface are at 300 K, without spin–orbit coupling. The plasma frequency is Drude's, unscreened. All electrons are taken to have one mean free path λ, which isn't calculated. Correlations that make electrons heavier are left out."], "structure": {"cell": {"a": 7.952, "c": 20.891}, "sites": [["Y", "6c", 0, 0, 0.2662], ["Y", "18h", 0.1533, 0.8467, 0.0654], ["C", "3a", 0, 0, 0], ["Te", "9d", 0.5, 0, 0.5], ["S", "9e", 0.5, 0, 0]], "relaxed_in": "r²SCAN+rVV10", "starting_structure": "a calculated one from the Alexandria database"}, "values": {"plasma_frequency_eV": 2.52, "rms_fermi_velocity_1e5_m_per_s": 3.59, "resistivity_times_mean_free_path_1e-16_ohm_m2": 29.9, "lowest_plasma_frequency_eV": 1.31, "highest_plasma_frequency_eV": 2.95, "resistivity_times_mean_free_path_along_best_axis_1e-16_ohm_m2": 22.2, "resistivity_times_mean_free_path_along_worst_axis_1e-16_ohm_m2": 99.7}, "ground_state": {"method": "r²SCAN+rVV10", "program": "dft", "energy_above_hull_meV_per_atom": 77, "magnetic_order": "none"}, "notes_on_the_results": {"notes": ["The plasma frequency is 2.95 eV in the ab plane and 1.31 along c, with a root mean square of 2.52. On their own k-mesh, these sums have 0.48 states per eV and atom at the Fermi level.", "The resistivity times λ is 22.2 × 10⁻¹⁶ Ω m² in the ab plane and 99.7 along c, with a harmonic mean of 29.9."]}, "run_times": {"this_property": ["r²SCAN+rVV10 single point with band energies, 12 runs (15 atoms, 5×5×5 k-mesh): from 9 s (bands at 32 k-points) to 1.9 min (bands at 1,156 k-points) on 16 vCPUs, summing to 8.5 min.", "BoltzTraP2, band interpolation and Boltzmann transport, 5 runs (15 atoms, 5 bands): from 2 s (32 irreducible k-points) to 7 s (1,156 irreducible k-points) on 4 vCPUs (AMD EPYC), summing to 19 s.", "BoltzTraP2, band interpolation and Boltzmann transport (15 atoms, 5 bands, 3,281 irreducible k-points): 2.4 min on 32 vCPUs (AMD EPYC).", "Together these used 3.6 vCPU-hours."]}}